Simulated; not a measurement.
{"formula": "Ca4AuN2", "space_group": "Cmcm", "property": "band gap", "method": {"name": "HSE06, without phonons or spin–orbit coupling, but for the values that name the coupling", "program": "dft", "known_error": "In our tests HSE06 closed several narrow gaps, of up to 0.3 eV, and an optical one of 0.75 eV. A zero can also be false where the real crystal has a lower symmetry."}, "notes": ["The calculation keeps the crystal's symmetry, so it could miss a gap that needs orbitals or charges to order, or atoms to pair."], "values": {"band_gap_eV": 0.0, "band_gap_with_spin_orbit_eV": 0.0}, "structure": {"cell": {"a": 3.683, "b": 12.137, "c": 12.665}, "sites": [["Ca", "4a", 0, 0, 0], ["Ca", "4c", 0, 0.4249, 0.25], ["Ca", "8f", 0, 0.2583, 0.5971], ["Au", "4c", 0, 0.1188, 0.25], ["N", "8f", 0, 0.3642, 0.066]], "relaxed_in": "r²SCAN", "starting_structure": "a calculated one from the Alexandria database"}, "ground_state": {"method": "r²SCAN", "program": "dft", "energy_above_hull_meV_per_atom": 83, "band_gap_eV": 0.0, "band_gap_with_spin_orbit_eV": 0.0, "magnetic_order": "none"}, "notes_on_the_results": {"notes": ["When HSE06 is made self-consistent with spin–orbit coupling, there is still no gap."]}, "run_times": {"this_property": ["HSE06 single point with band energies (14 atoms, 96 k-points, bands at 4 k-points): 51 s on 16 vCPUs (AMD EPYC).", "r²SCAN+SOC single point with band energies (14 atoms, 96 k-points, with a search for the band edges over many further k-points): 27 s on 16 vCPUs (AMD EPYC).", "HSE06+SOC single point with band energies (14 atoms, 96 k-points, bands at 2 k-points): 3.9 min on 32 vCPUs (AMD EPYC).", "Together these used 2.4 vCPU-hours."]}}